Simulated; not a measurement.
{"formula": "La2ZnTiO6", "space_group": "P2_1/c", "property": "point defect", "of": {"defect": "Ho on La's site"}, "method": {"name": "r²SCAN supercell at one k-point, searched from several starting structures in PBEsol, relaxed in VASP, given its energies by single points in our DFT code, corrected for its size, and set against HSE06's band edges, with the 4f electrons of Ho held in the core, as many as Ho³⁺ has", "program": "VASP 6.6.1 for the supercells' structures, with our DFT code for their energies, our DFT code for the band edges and the permittivity, and pydefect 0.10.1 for the correction", "known_error": "This sort of defect wasn't checked systematically, but donors' levels deeper than 0.1 eV were 0.4 eV from measured ones on average, and anion vacancies' 0.6 eV; any level at which the 4f shell of Ho gains or loses an electron is missing, and so is any charge that needs one; formation energies were 0.5 eV off for Schottky and Frenkel pairs, nearly all in halides, and a like calculation of neutral oxygen vacancies was 0.8 eV off. All those tests but the oxygen vacancies' had VASP's energies for the supercells, and not our DFT code's. The cells weren't relaxed again in our DFT code, which would usually change the energies only slightly."}, "notes": ["Charges from +2 to −2 were calculated, in a supercell of 80 atoms whose images lie 11.1 Å apart. There, at one mean-value k-point, away from Γ, VASP relaxed 17 defect structures with PBEsol, and then, with r²SCAN, the best at each charge that the defect held. A relaxation stops, often at its first step in the second functional, once it is predicted to gain under 4 meV more in the first or 8 meV in the second, and that gain is counted. One that runs out of steps may have up to 50 meV left. The size correction (after Kumagai and Oba) uses a static permittivity of 37 to 40 by axis.", "The 4f electrons of Ho are held in the core, so any band edge, level or trapping that they would bring is left out.", "The remaining notes are on the crystal's structure and ground state.", "In a wide-gap oxide of Ti, V, Nb, Ta, Mo or W, the gap in r²SCAN is typically 0 to 15% below the measured edge of absorption, by our tests."], "structure": {"cell": {"a": 5.568, "b": 5.629, "c": 9.651, "beta": 125.17}, "sites": [["La", "4e", 0.2572, 0.0387, 0.7492], ["Zn", "2a", 0, 0, 0], ["Ti", "2d", 0.5, 0, 0.5], ["O", "4e", 0.1773, 0.0205, 0.2588], ["O", "4e", 0.2628, 0.7023, 0.0421], ["O", "4e", 0.3433, 0.2192, 0.0446]], "relaxed_in": "r²SCAN", "starting_structure": "a measured one from the Crystallography Open Database"}, "values": {"host_band_gap_eV": 4.69, "stable_charges": [2, 0], "transition_levels": [{"charges": "+2/0", "above_valence_band_eV": 0.45, "below_conduction_band_eV": 4.23}], "formation_energy_with_fermi_level_at_valence_band_top_eV": {"+2": null, "0": 0.46}, "formation_energy_with_fermi_level_in_mid_gap_eV": 0.46, "growth_for_these_energies": {"favours_the_defect": "most", "chemical_potentials_from_elements_at_0_K_eV": {"Ho": -4.96, "La": -4.52}, "in_equilibrium_with": ["solid ZnO from the Materials Project", "solid Ho₂O₃ from the Materials Project", "solid La₂Ti₂O₇ from the Materials Project"]}}, "ground_state": {"method": "r²SCAN", "program": "our DFT code", "energy_above_hull_meV_per_atom": 0, "magnetic_order": "none"}, "notes_on_the_results": {"notes": ["Aligned by the mean electrostatic potential, HSE06's valence-band top lies 0.79 eV below r²SCAN's, and its conduction-band bottom 0.55 eV above r²SCAN's, whose gap is 3.35 eV with the supercell's settings. Unless it is said below, a deep level stays put while those edges move, so its depth changes by that edge's shift.", "The formation energies and levels are from single points in our DFT code with r²SCAN, at the same k-point, on the structures that VASP relaxed: the perfect cell's and the defect's at charges of +2 and 0, and also as the trapped hole distorts it. The elements' energies are our DFT code's too, as the chemical potentials are. The structures, the spins, the orbitals that decide which states count and the relaxation that follows a capture are VASP's. So are r²SCAN's own gap and band edges above, and the energy by which the perfect crystal traps a carrier, which therefore compares only roughly with the energies here. Our DFT code holds the 4f electrons of Ho in the core too, with an f projector that was set by agreement with VASP.", "The level (+2/0) takes more than one electron at once (negative U), and there the charge +1 lies 0.13 eV higher with its hole self-trapped (and its self-interaction taken out).", "At a charge of 0, it has 8 O at 2.28 to 2.83 Å, where La had 8 O at 2.40 to 2.80 Å. At a charge of +2, it has 9 O at 2.26 to 2.89 Å, where La had 8 O at 2.40 to 2.80 Å, and lies 0.5 Å off the site, and one O atom has moved 0.9 Å off its site, and two O have formed a bond of 1.52 Å.", "The following capture's numbers are only for information, and aren't settled, since one of its two states is never stable. At a charge of +1 the defect can capture an electron from the conduction-band bottom, which frees 4.36 eV. The atoms then move, by 1.9 amu^½ Å in mass-weighted distance, and give 0.72 eV to phonons, so the emission peaks at 3.64 eV. Of that relaxation, 0.26 eV is the correction for the cell's size, mostly for the ions' polarisation beyond it. The motion and its forces are only those within the cell. By the forces that set off that motion, the phonons' mean energy is 64 meV, and so the Huang–Rhys factor is 11. That makes the band 0.50 eV wide at half its height in the cold, and 0.55 eV at 300 K. The two states' parabolas cross 4.6 eV up, which is the classical barrier to capture without light. Any error in HSE06's gap passes into these energies. This capture is at the level (+1/0), 0.33 eV above the valence-band top and 4.36 eV below the conduction-band bottom. That isn't among the levels above, since the state at a charge of +1 misses being stable by 0.13 eV where it comes nearest. In that state the hole traps itself. 30% of its orbital is on one Zn, with 48% in all on four O nearby. The Zn's 6 bonds to O, of 2.10 Å, change by between −0.11 and +0.04 Å.", "With the Fermi level at the valence-band top, the formation energy is 0.13 eV at a charge of +1. By these runs that charge is never stable.", "O₂ is taken as no richer than at 1000 K and 1 bar, and all else is at 0 K. With the Fermi level near enough to the valence-band top its energy is below zero, so it would form until it had pushed the Fermi level back.", "The level (+2/0) lies inside r²SCAN's own valence band, and would leave the gap if it moved with that edge to HSE06's. By this method, the last hole at a charge of +2 is bound hardly more deeply, if at all, than one that traps itself in the perfect crystal, which gains 0.32 eV with its self-interaction avoided. So it may belong or pass to the host, and that charge may not be stable. An electron that might trap itself beside it wasn't sought. This Ho has no valence electron left to give once the defect's charge is 0, so at +2 the further holes are on the host's atoms. Only the nearest neighbours are listed, so longer bonds may be left out. In such a compound of Ti, HSE06's gap may be too wide as well as too narrow, and the levels' depths err with it. The edges' error also passes into the formation energies of charged states, and of those with a shallow or localised carrier.", "With two or more holes, this defect may have a lower structure than the search found, since the atoms around it can then bond or move in more ways than were tried. So the values that this is likeliest to change aren't given, and the others are for the structures that were found."]}, "run_times": {"this_property": ["Our DFT code, r²SCAN single point, 2 runs: 17 s (20 atoms, 36 k-points) and 56 s (80 atoms, 1 k-point) on 4 vCPUs.", "Our DFT code, r²SCAN single point, 3 runs (80 atoms, 1 k-point): from 22 s to 25 s on 16 vCPUs (Intel Xeon), summing to 70 s.", "Our DFT code, HSE06 single point with band energies (20 atoms, 24 k-points, bands at 5 k-points): 2.1 min on 16 vCPUs (AMD EPYC).", "Our DFT code, r²SCAN single point with band energies, 2 runs (20 atoms, 72 k-points): 25 s (bands at 4 k-points) and 27 s (bands at 14 k-points) on 4 vCPUs.", "Our DFT code, r²SCAN DFPT Γ-point phonons, permittivity and Born charges with their ground state (20 atoms, 36 k-points, further k-points of its own for the field's response): 48 s on 16 vCPUs (AMD EPYC).", "pydefect, finite-size charge corrections, 24 runs: 2 to 4 s each on 4 vCPUs, summing to 63 s.", "Its runs, timed or not, include those on the perfect crystal, and any on an element, but not those behind its hull of competing phases."]}}